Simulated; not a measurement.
{"formula": "CdSnP2", "space_group": "I-42d", "property": "phonon-limited carrier mobility", "of": {"carriers": "electrons"}, "method": {"name": "Iterated Boltzmann equation with all phonons and electron–phonon matrix elements in PBEsol at the structure given, dipoles and quadrupoles included, on bands that our own script fitted to HSE06's, without spin–orbit coupling", "program": "ABINIT 10.8.3, and our DFT code for HSE06's bands", "known_error": "It leaves out defects, dopants and two-phonon scattering, and in our tests on ten mobilities it gave 0.7 to 3.2 times the measured value, and typically 1.7 times."}, "notes": ["The conductivity mass is the harmonic mean over three axes.", "Values without an axis are means over directions.", "The acoustic phonons' share is that of the resistivity's mean over directions, on the coarser mesh of wavevectors."], "caution": "Some of these results are doubtful; see the notes after them.", "structure": {"cell": {"a": 5.911, "c": 11.551}, "sites": [["Cd", "4a", 0, 0, 0], ["Sn", "4b", 0, 0, 0.5], ["P", "8d", 0.2571, 0.25, 0.125]], "relaxed_in": "r²SCAN+rVV10", "starting_structure": "a calculated one from the Materials Project"}, "values": {"drift_mobility_300K_cm2_per_V_s": 5500, "drift_mobility_by_axis_300K_cm2_per_V_s": {"a": 5300, "c": 6100}, "weighted_mobility_300K_cm2_per_V_s": 150, "diffusion_coefficient_300K_cm2_per_s": 140, "momentum_relaxation_time_300K_fs": 300, "acoustic_branches_share_of_resistance_to_nearest_5_percent": 0, "conductivity_mass_300K_in_electron_masses": 0.097, "conductivity_mass_by_axis_300K_in_electron_masses": {"a": 0.1, "c": 0.091}, "density_of_states_mass_of_all_valleys_300K_in_electron_masses": 0.089, "effective_density_of_states_300K_1e19_per_cm3": 0.067, "modelled_seebeck_coefficient_at_1e18_per_cm3_300K_microvolt_per_K": -160, "modelled_highest_power_factor_300K_microwatt_per_cm_K2": 18, "electronic_permittivity": 10.1, "static_permittivity": 12.7, "highest_phonon_energy_meV": 44}, "measured": ["The measured electron mobility is 2000 cm²/(V s) (quoted by Martinez et al., arXiv:1506.05371, 2015).", "Defects scatter too, so a real sample's value tends to lie below a perfect crystal's."], "ground_state": {"method": "r²SCAN+rVV10", "program": "our DFT code", "energy_above_hull_meV_per_atom": 0, "magnetic_order": "none"}, "notes_on_the_results": {"notes": ["The electrons lie in one valley at Γ.", "The permittivities are PBEsol's, with its gap widened by 0.86 eV, as much as HSE06 widens it between PBEsol's edges. 1/ε∞ − 1/ε₀, together with the polar phonons' energy, sets how strongly those of long wavelength scatter. At shorter wavelengths the scattering keeps more of PBEsol's own screening.", "The Seebeck coefficient and the power factor are from a model with these carriers alone, in which the conductivity is a power of the energy, fitted to the Boltzmann equation's solution. The power factor is the highest within the doping that the model covers, at about 9 × 10¹⁷ per cm³. The model leaves out scattering by dopants, screening by their carriers, and phonon drag. In our tests on 19 samples of seven crystals, within the doping that it covers, it gave 0.3 to 1.4 times the measured Seebeck coefficients, and typically 0.8 times. It gave 1.2 to 6 times four measured power factors. With a third as many wavevectors the power factor is 12% higher.", "With PBEsol's own bands (conductivity mass 0.05 mₑ) and electronic permittivity (12.6), the mobility would be about 3.5 times as high. With a third as many wavevectors for the carriers, the mobility is 13% higher, so a finer mesh would probably lower it further. That is for the mean. The coarser mesh gives 5,900 in the basal plane and 7,100 along c.", "PBEsol's direct gap at the edge is only 0.34 eV, so it mixes the valence and conduction states too much, which tends to make the mobility too high.", "The remaining notes are on the crystal's structure and ground state.", "At its size, the gap in r²SCAN+rVV10 is typically 20 to 40% too narrow, by our tests, and can be under half the real one."]}, "run_times": {"this_property": ["ABINIT, PBEsol search for band valleys with its ground state (8 atoms): 11 min on 32 vCPUs (AMD EPYC).", "ABINIT, PBEsol DFPT electron–phonon coupling with its ground state and iterative Boltzmann mobilities (8 atoms, 3×3×3 q-mesh, k-meshes up to 92×92×92 near the band edge): 1.7 h on 60 vCPUs (AMD EPYC)."]}}